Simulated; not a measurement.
{"formula": "CaY3Pt4", "space_group": "I4/mmm", "property": "optical response and colour of a metal", "method": {"name": "r²SCAN", "program": "dft", "known_error": "In our tests on 21 metals, its reflectance near 633 nm missed the measured one by 4 percentage points in the median, but by 19 to 28 in copper, TiN and AuAl₂, and in an earlier test by 38 in VN."}, "notes": ["The spectrum is that of independent particles, without local fields or spin–orbit coupling. The free electrons' damping isn't calculated, but taken as 0.1 eV. The transitions between bands are smeared by 0.1 eV, and their lifetimes, which would smooth peaks and dips, are left out.", "A reflectance is a flat surface's at normal incidence, and the colour is that of its mirror reflection in daylight. They and ε are means over polarisations. The film is free-standing and has that mean ε, and the sunlight is AM1.5G. The sphere is far smaller than the wavelength, and a value for a range is a mean over photon energy.", "The lowest plasmon is taken as the first energy at which ε₁ rises through zero with an ε₂ under 2, or under 5 if that zero is sharp. The strongest peak of energy loss can lie far higher. Over 8 eV ε₁ often grazes zero, so the plasmon can be many eV wide, and another zero could have counted. Its energy hasn't been tested against measurement."], "caution": "The crystal's structure or ground state is in some doubt; see the notes after the results.", "structure": {"cell": {"a": 4.914, "c": 13.905}, "sites": [["Ca", "2a", 0, 0, 0], ["Y", "2b", 0, 0, 0.5], ["Y", "4e", 0, 0, 0.2478], ["Pt", "8g", 0, 0.5, 0.129]], "relaxed_in": "r²SCAN", "starting_structure": "a calculated one from the Alexandria database"}, "values": {"unscreened_plasma_energy_of_free_electrons_eV": 6.38, "least_unscreened_plasma_energy_over_polarisations_eV": 6.29, "polarisation_of_plasmon_and_onset": "none, as they are those of the mean ε", "lowest_plasmon_eV": 10.95, "interband_onset_eV": null, "reflectance_percent": {"450 nm": 38, "550 nm": 54, "633 nm": 60, "650 nm": 60}, "permittivity_at_633_nm": {"ε1": -7.0, "ε2": 13}, "interband_ε2": {"0.5 eV": 16, "0.75 eV": 5.0, "1 eV": 3.1, "1.25 eV": 7.6, "1.5 eV": 14, "2 eV": 12, "3 eV": 6.2, "5 eV": 11}, "plasmonic_quality_−ε1/ε2_at_633_nm": 0.55, "colour_CIELAB": {"L*": 78, "a*": 1, "b*": 17, "C*": 17}, "sunlight_absorbed_by_an_opaque_piece_percent": 37, "daylight_through_a_10_nm_film_percent": 42, "width_of_hyperbolic_range_eV": 0.0, "absorption_of_a_small_sphere_in_water_um2_per_um3": {"400 to 700 nm": 29, "700 to 1350 nm": 7.6}, "mean_interband_ε2_from_800_to_2500_nm": 7.5}, "ground_state": {"method": "r²SCAN", "program": "dft", "energy_above_hull_meV_per_atom": 51, "magnetic_order": "none"}, "notes_on_the_results": {"notes": ["The free electrons' plasma energy is 6.38 eV (6.4 across c and 6.3 along c). The mean ε₁ first rises through zero at 2.86 eV, but with an ε₂ of 6.3 that is too damped to count as a plasmon. The lowest zero that is sharp, or has little loss, is the plasmon at 10.95 eV.", "Up to 8 eV, the mean ε₂ of the transitions between bands has local peaks of 14 at 1.6 eV and 12 at 5.2 eV. It is already over 1 at 0.3 eV, the lowest energy that is looked at, so no onset is given. A clear window, in which it stays under 1 just above the plasmon, is looked for only where the plasmon lies under 5 eV.", "Between 0.5 and 5 eV, a small sphere of it in water absorbs with its most prominent peak at 2.76 eV, where its cross-section for each volume is 39 μm² per μm³ and ε is −0.88 + 6.3i. The sphere's plasmon needs ε₁ near −3.5 and a small ε₂.", "The remaining notes are on the crystal's structure and ground state.", "Another structure of this formula, one built by analogy with a form of GdY₃Pt₄, in space group Pm, lies 45 meV per atom below the crystal."]}, "run_times": {"this_property": ["r²SCAN single point with independent-particle optics (8 atoms, 400 k-points, 200-point k-mesh for the optics, 150 bands, k·p interpolation between the k-points): 2.1 min on 4 vCPUs (Intel Xeon)."]}}